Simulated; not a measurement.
{"formula": "Sr2ZnP2", "space_group": "Cmc2_1", "property": "point defect", "of": {"defect": "Li on Zn's site"}, "method": {"name": "HSE06 supercell at one k-point, with the atoms held where r²SCAN+rVV10 left them after a search in PBEsol, and corrected for its size", "program": "VASP 6.6.1, with our DFT code for the band gap and the permittivities, and pydefect 0.10.1 for the correction"}, "notes": ["Charges from +1 to −1 were calculated, in a supercell of 50 atoms whose images lie 11.1 Å apart. There, at one mean-value k-point, away from Γ, VASP relaxed ten defect structures with PBEsol, and then, with r²SCAN+rVV10, the best at each charge that the defect held. A relaxation stops, often at its first step in the second functional, once it is predicted to gain under 4 meV more in the first or 8 meV in the second, and that gain is counted. One that runs out of steps may have up to 50 meV left. The size correction (after Kumagai and Oba) uses a static permittivity of 14.3 to 18.2 by axis.", "Only the nearest neighbours are listed, so longer bonds may be left out.", "A shallow level's depth isn't the hybrid's own, since the model takes its mass and permittivity from the study in r²SCAN.", "The remaining notes are on the crystal's structure and ground state.", "The gap in r²SCAN+rVV10 is typically 20 to 30% too narrow, by our tests."], "caution": "Some of these results are doubtful; see the notes after them.", "structure": {"cell": {"a": 4.197, "b": 16.093, "c": 7.395}, "sites": [["Sr", "4a", 0, 0.0348, 0], ["Sr", "4a", 0, 0.2064, 0.3281], ["Zn", "4a", 0, 0.4054, 0.1412], ["P", "4a", 0, 0.165, 0.7215], ["P", "4a", 0, 0.4385, 0.7982]], "relaxed_in": "r²SCAN+rVV10", "starting_structure": "a calculated one from the Alexandria database"}, "values": {"host_band_gap_eV": 1.54, "stable_charges": [0, -1], "transition_levels": [{"charges": "0/-1", "above_valence_band_eV": 0.02, "below_conduction_band_eV": 1.52, "kind": "shallow acceptor"}]}, "ground_state": {"method": "r²SCAN+rVV10", "program": "our DFT code", "energy_above_hull_meV_per_atom": 0, "magnetic_order": "none"}, "notes_on_the_results": {"notes": ["VASP then ran HSE06 on two of the defect's structures and on the perfect cell, with the atoms held. Those are the states that were stable in r²SCAN or might become so, and the hybrid hasn't tested any other charge. The valence-band top is the perfect cell's highest level, moved by r²SCAN's step from its k-point to the true top, and the gap of 1.5 eV is HSE06's by our DFT code.", "As the Fermi level rises through the gap, the defect's charge goes from 0 to −1. (0/−1) is shallow: no deeper state of its hole was found, and a hydrogen-like model with a calculated band mass of 0.43 free-electron masses binds it by roughly 0.021 eV. No positive state was found to be stable in the gap.", "Counting from the valence-band top, the study from r²SCAN+rVV10's energies, in the same gap, has (0/−1) shallow, about 0.021 eV from the valence-band top by a hydrogen-like model.", "At a charge of −1, it has 4 P at 2.54 to 2.86 Å, where Zn had 4 P at 2.46 to 2.77 Å.", "In HSE06 some of the charge is in a band at a charge of 0, so that state is left out.", "These further numbers aren't settled. A state at a charge of 0 isn't counted, since some of the charge is in a band. If it is counted, then by HSE06's own states, at 0 and −1, (0/−1) lies 0.09 eV inside the valence band. The energy of so spread a hole depends on the cell. At its one k-point, the perfect crystal's highest filled level lies 0.32 eV below the valence-band top, and the hole gains up to 0.10 eV by exchange with itself."], "on_the_method": {"known_error": "Only two deep acceptors' levels were checked, which were 0.06 and 0.13 eV deeper than measured."}}, "run_times": {"this_property": ["Our DFT code, r²SCAN single point, 2 runs (10 atoms): 15 s (160 k-points) and 18 s (48 k-points) on 4 vCPUs (AMD EPYC).", "Our DFT code, r²SCAN single point with band energies, 2 runs (10 atoms, 48 k-points): 11 s (bands at 8 k-points) and 24 s (bands at 66 k-points) on 4 vCPUs (AMD EPYC).", "Our DFT code, HSE06 single point (10 atoms, 80 k-points): 48 s on 16 vCPUs (AMD EPYC).", "Our DFT code, r²SCAN single point with band energies (10 atoms, 80 k-points, bands at 4 k-points): 19 s on 4 vCPUs (Intel Xeon).", "Our DFT code, r²SCAN DFPT Γ-point phonons, permittivity and Born charges with their ground state (10 atoms, 120 k-points, 540-point k-mesh for the density and further k-points of its own for the field's response): 68 s on 16 vCPUs (AMD EPYC).", "pydefect, finite-size charge corrections, 12 runs: 1 to 3 s each on 4 vCPUs, summing to 24 s.", "Its runs, timed or not, include those on the perfect crystal, and the semilocal search for the defect's structures."]}}